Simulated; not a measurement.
{"defect": "a vacancy of O", "passivant": "F", "place": "0.0 Å into the amorphous SiO₂ from interface 1, relaxed Si₀.₂₅Ge₀.₇₅(001) under SiO₂", "stack": "SiO₂ on relaxed Si₀.₂₅Ge₀.₇₅(001)", "series": ["the passivants of one O vacancy (at O143, a vacancy of O) in a stack of SiO₂ on relaxed Si₀.₂₅Ge₀.₇₅(001), by the passivant", "F, at the vacancy that O143 leaves in a stack of SiO₂ on relaxed Si₀.₇₅Ge₀.₂₅(001), and in stacks of the same bonding, by the channel's share of Ge"], "model": "The clean cell has 212 atoms and is 11.2 × 11.2 Å in the plane. It repeats 18 Å of Si₀.₂₅Ge₀.₇₅ and 12 Å of amorphous SiO₂, with no vacuum. In the plane the Si₀.₂₅Ge₀.₇₅ has r²SCAN's lattice constant (a = 5.611 Å). The alloy is ordered, but its atoms that bond to the film's anions are all Si, and those that bear H are Ge. Its band edges are those of a 16-atom cell of another order, which in r²SCAN lay within 0.06 eV (about 10% of the gap) of the mean of six random 64-atom ones. The film is one small, fully bonded network of about 2.2 g/cm³, which stands in for the glass. The channel's atoms with one, two and three bonds to O number 5, 2 and 1 at interface 1, and 4, 3 and 2 at interface 2. The cell has the bonds of a model of SiO₂ on relaxed Si₀.₅Ge₀.₅(001). That is one of 48 networks that were annealed by switching bonds under a model of springs, with four H atoms on chosen sorts of site. The learned potential PET-MAD relaxed the lowest, and r²SCAN chose among eight for a low energy, a clean gap, a small field in the channel and a usual density. The cell was aged until 47 anneals and pushes with PET-MAD proposed nothing that r²SCAN put 0.01 eV lower. r²SCAN then relaxed its atoms and its period. A real interface has many local structures, and this is only one. The alloy's order has two planes of pure Ge and two of half Ge in turn, which a trend with depth will follow.", "method": "Plane-wave PAW DFT in our DFT code, with waves that fade out about a cutoff of 510 eV and end at 561, the one k-point (¼, ¼, ¼) and 0.01 eV of Gaussian smearing. The meta-GGA r²SCAN and the screened hybrid HSE06 each relaxed all the atoms, at a fixed lattice. The learned potential PET-MAD, which knows no charge, relaxed 48 starts of the bare defect and 50 with the passivant, and proposed their forms. Rough neutral single points, and then the relaxed states' orbitals, suggested which charges could be stable with the Fermi level between about -1.6 and 2.5 eV on HSE06's scale below. No charge past ±4 was tried, nor past ±2 in a cell that differs from the clean one only by an O atom or an added H. r²SCAN relaxed the likeliest forms, and any that were built by rule, with the charge +2, +1, 0, −1 or −2 when bare and +1, 0 or −1 with the passivant. In each charge that the bare defect or the passivated one held, it also relaxed any new form among the lowest two that another learned potential found from those forms and 32 or more distortions. For the bare and the passivated defect that search had two rounds, whose starts and forms are counted together, repeats included. The second had more and other distortions, and handed up to twice as many forms to r²SCAN. HSE06 relaxed the lowest of them, and further starts. Each charge's lowest state was then solved again with a free spin and a search for lower electronic states. A charge counts only if it stays at the defect, and its periodic images are removed by this study's own solution of Komsa and Pasquarello's model for layered dielectrics. The single points are only of the charges that HSE06 holds. So small a cell can't show a shallow level. A layer's band edges are calculated apart, in the same functional on a k-mesh, and lined up by the potential at its inner atoms. They are the bulk material's, and lack a thin layer's confinement, though a monolayer's are those of the lone sheet. A crystal's have r²SCAN's shift from spin–orbit coupling, which nothing else has, and a glass's lie in the tails of its bands. No energy has vibrations or temperature.", "known_errors": "Against 10 measured activation energies of H₂'s reaction with dangling bonds and of the H's loss, with zero-point terms, HSE06 was 0.35 eV off on average (16% of their size). That missed our marks, but beat predicting no change between like cases. The others' mean misses were: HISS 0.36 eV (17%), r²SCAN 0.39 eV (18%). At the Si and Ge of a channel, its barriers counted from H₂ in the gas were on average 0.33 eV too low (21%), and its energies to free an H atom 0.48 eV too high (18%). Some of the measured barriers count from H₂ dissolved in the oxide, which could move that first error by 0.1 eV (6%) either way. Those are all in Si, SiGe, SiC or SiO₂, and no other material's, passivant's or step's energy was checked. r²SCAN's anharmonic X–H stretches were on average 2.6% from 12 measured ones, some of them on free surfaces. That failed our check, as it did no better between like cases than predicting no change. Against 10 measured levels of dangling bonds at Si and SiC under SiO₂, HSE06 was 0.58 eV off on average (28% of the gap). That failed our check, as it did no better between like cases than predicting no change. On Si its +1/0 levels were on average 0.31 eV too low (28%), and its 0/−1 levels 0.13 eV too high (12%). On SiC those of a C adatom over a second-layer C, which may not be the measured centre, were 2.01 eV too high (62%). Against 46 measured levels of main-group defects in bulk crystals, placed in the middle of such stacks' channels, HSE06 gave a value for 43, and was 0.13 eV off on average (7% of the gap). That missed our marks, but beat predicting no change between like cases. Against 24 measured levels of transition metals placed likewise, HSE06 was 0.18 eV off on average (13% of the gap). That passed our check. Against 9 measured levels in insulators, which are less surely assigned, HSE06 gave a value for 7, and was 0.54 eV off on average (8% of the insulator's calculated gap), mostly too low. That missed our marks, but beat predicting no change between like cases. Against 36 measured valence offsets at insulators, HSE06 was 0.73 eV off on average (36% of their size), mostly too low. That missed our marks, but beat predicting no change between like cases. HSE06's isotropic hyperfine couplings were a median of 22% from 9 measured ones. That missed our marks, but beat predicting no change between like cases. This stack's HSE06 barrier for electrons from Si₀.₂₅Ge₀.₇₅ into amorphous SiO₂, as a mean over its interfaces, is 0.81 eV (26%) under one laboratory's measurement. A 4×4 k-mesh moved r²SCAN's formation energies of seven defects by up to 0.03 eV (about 1%) in a stack on Si that is 12 Å wide, and a Si vacancy's by 0.18 eV (about 5%) in one of 11 Å. The search for forms had one round unless the method says two, and it can miss a lower one, above all in a glass. After one round, a harder search put some charge over 0.1 eV lower in r²SCAN in 18 of 70 random defects, by 0.55 eV on average (19% of those formation energies) and up to 1.3. After two, a third round did so in 8 of 50 others, by 0.47 eV on average (23% of those formation energies) and up to 1.0. A state with fewer than two unpaired electrons had our DFT code's light search for lower electronic states, and its standard one lowered none of 180 such states. In 139 defects, VASP's r²SCAN levels on the same structures differed by 0.02 eV on average (0.8% of the first layer's HSE06 gap). In 73 cases drawn at random, a wider search from another seed found a passivated form over 0.1 eV lower in r²SCAN for 21, by up to 3.44 eV (74% of its binding energy). In 69 cases, VASP's r²SCAN binding energy on the same structures differed by 0.03 eV on average (0.5%).", "notes": ["The lone interstitial: In HSE06's charge +1 it brings the new bonds Ge53–F213 and Ge63–F213. In HSE06's charge −1 it brings the new bond Si68–F213.", "Bare: The defect may have further levels in its own layer's wider gap, since a charge whose orbital lies in the bands of Si₀.₂₅Ge₀.₇₅ can't be kept on it here.", "Bare: At a level outside the gap of Si₀.₂₅Ge₀.₇₅, one of the two charges would in time give its carrier to those bands. It stays at the defect here, since this thin cell's gap is wider or its own atoms hold it.", "With the passivant: The defect may have further levels in its own layer's wider gap, since a charge whose orbital lies in the bands of Si₀.₂₅Ge₀.₇₅ can't be kept on it here.", "With the passivant: In charge 0 it lies 1.1 Å into the amorphous SiO₂ from interface 1, relaxed Si₀.₂₅Ge₀.₇₅(001) under SiO₂.", "With the passivant: In charge −1 it lies 1.1 Å into the amorphous SiO₂ from interface 1, relaxed Si₀.₂₅Ge₀.₇₅(001) under SiO₂."], "conventions": "Edges, levels and orbitals count from each functional's own valence edge of Si₀.₂₅Ge₀.₇₅, where that layer comes nearest to the bare defect, though a lone interstitial inside that layer counts from the edge at its own place. A built-in field makes that edge vary with depth, which moves any energy that changes the charge. A binding energy is what it takes to remove the passivant, and a reaction energy is negative where passivation gives energy off. An energy at an edge or at mid-gap has the Fermi level there in Si₀.₂₅Ge₀.₇₅, and each defect in its lowest held charge. Atoms keep their numbers in the clean stack, added ones follow those, and z runs across the layers. Each near atom is at its periodic image nearest the defect, so a bond may cross the cell's edge. An IAO charge is an atom's charge in our DFT code's intrinsic atomic orbitals.", "band_edges_eV": {"HSE06": {"Si₀.₂₅Ge₀.₇₅": {"valence": 0.0, "conduction": 0.83}, "amorphous SiO₂": {"valence": -4.35, "conduction": 3.12}}, "HISS": {"Si₀.₂₅Ge₀.₇₅": {"valence": 0.0, "conduction": 1.11}, "amorphous SiO₂": {"valence": -4.92, "conduction": 3.62}}, "TASK": {"Si₀.₂₅Ge₀.₇₅": {"valence": 0.0, "conduction": 0.82}, "amorphous SiO₂": {"valence": -4.1, "conduction": 4.4}}, "r²SCAN": {"Si₀.₂₅Ge₀.₇₅": {"valence": 0.0, "conduction": 0.48}, "amorphous SiO₂": {"valence": -3.72, "conduction": 2.64}}, "G₀W₀ from HSE06, in the bulk crystal, on HSE06's scale, with no like correction to the defect's levels": {"known_error": "G₀W₀'s edges aren't shown to be better than the hybrids'. It has no vertex terms or vibrations, its gap of Si is 1.41 eV, or 26% over the 1.12 measured at room temperature, and a start from r²SCAN made seven crystals' gaps 6 to 15% narrower.", "Si₀.₂₅Ge₀.₇₅": {"valence": -0.53, "conduction": 0.48}}}, "binding_energy_eV": {"against a free F atom": {"with both in charge 0": {"HSE06": 3.72, "HISS": 3.83, "r²SCAN": 3.99}, "with both in charge −1": {"HSE06": 6.62, "HISS": 6.83, "r²SCAN": 6.79}, "at the valence edge": {"HSE06": 4.13, "HISS": 4.42, "r²SCAN": 4.15}, "at mid-gap": {"HSE06": 3.72, "HISS": 3.87, "r²SCAN": 3.99}, "at the conduction edge": {"HSE06": 4.14, "HISS": 4.25, "r²SCAN": 4.23}}, "against interstitial F, as found at one place 8.6 Å into the Si₀.₂₅Ge₀.₇₅": {"at the valence edge, where HSE06 gives that the charge +1": {"HSE06": 1.63, "r²SCAN": 1.41}, "at mid-gap, where HSE06 gives that the charge −1": {"HSE06": 1.04, "r²SCAN": 1.01}, "at the conduction edge, where HSE06 gives that the charge −1": {"HSE06": 1.04, "r²SCAN": 1.01}}}, "reaction_energy_at_mid-gap_eV": {"exchanging atoms with F₂ molecules": {"HSE06": -2.95, "HISS": -3.22, "r²SCAN": -3.14}, "from HF, giving off 1/2 H₂": {"HSE06": -0.04, "HISS": -0.18, "r²SCAN": -0.32}}, "effect on the gap of Si₀.₂₅Ge₀.₇₅": {"bare, it is neutral across the gap; with the passivant, it has a deep level in the gap": ["HSE06", "HISS", "TASK", "r²SCAN"]}, "lowest_held_charges_as_the_Fermi_level_rises_through_that_gap": {"bare": {"HSE06": ["0"], "HISS": ["0"], "TASK": ["0"], "r²SCAN": ["0"]}, "passivated": {"HSE06": ["+1", "0", "−1"], "HISS": ["+1", "0", "−1"], "TASK": ["0", "−1"], "r²SCAN": ["+1", "0", "−1"]}}, "charge_transition_levels_eV": {"bare": {"0/−1, which are never the lowest together in HSE06": {"HSE06": 3.31, "HISS": 3.69, "TASK": 3.52, "r²SCAN": 3.03}, "0/−2": {"HSE06": 2.2, "HISS": 2.57, "TASK": 2.35, "r²SCAN": 1.94}, "−1/−2, which are never the lowest together in HSE06": {"HSE06": 1.09, "HISS": 1.46, "TASK": 1.18, "r²SCAN": 0.86}}, "passivated": {"+1/0": {"HSE06": 0.41, "HISS": 0.59, "TASK": -0.1, "r²SCAN": 0.16}, "0/−1": {"HSE06": 0.41, "HISS": 0.69, "TASK": 0.4, "r²SCAN": 0.24}}}, "agreement_of_the_functionals": {"spread_of_the_binding_energy_at_mid-gap": "0.27 eV, or 7% of HSE06's binding energy", "all_give_the_reaction_with_the_elements_one_sign": true}, "bare_at_mid-gap_in_HSE06": [{"charge": "0", "net_spin_moment_mu_B": 0, "atoms": [{"atom": "Si105", "bonds_angstrom": {"O150": 1.641, "O209": 1.644, "Ge102": 2.418, "Si103": 2.432}, "bond_angles_degrees": [104.5, 105.2, 105.9, 108.1, 115.4, 116.9], "iao_charge": 1.05, "iao_charge_in_the_clean_stack": 1.49}, {"atom": "Si103", "bonds_angstrom": {"O201": 1.668, "Si96": 2.395, "Si105": 2.432, "Ge95": 2.502}, "bond_angles_degrees": [103.2, 104.1, 110.2, 110.6, 113.0, 115.4], "iao_charge": 0.52, "iao_charge_in_the_clean_stack": 1.08}], "distances_across_the_defect_angstrom": {"Si105–Si103": 2.43}, "new_bonds_angstrom": {"Si103–Si105": 2.43}, "largest_move_of_a_host_atom_angstrom": {"within 5 Å": 0.45, "beyond": 0.16}, "included_correction_for_periodic_images_eV": 0.0}], "passivated_in_HSE06": [{"charge": "+1", "net_spin_moment_mu_B": 0, "atoms": [{"atom": "F213", "bonds_angstrom": {"Si105": 1.737, "Si103": 1.814}, "bond_angles_degrees": [163.2], "iao_charge": -0.47}, {"atom": "Si105", "bonds_angstrom": {"O150": 1.599, "O209": 1.608, "F213": 1.737, "Ge102": 2.399}, "bond_angles_degrees": [97.7, 99.7, 100.3, 110.7, 112.7, 129.0], "iao_charge": 1.47, "iao_charge_in_the_clean_stack": 1.49}, {"atom": "Si103", "bonds_angstrom": {"O201": 1.624, "F213": 1.814, "Si96": 2.353, "Ge95": 2.457}, "bond_angles_degrees": [94.8, 97.0, 110.7, 111.4, 114.0, 125.2], "iao_charge": 0.99, "iao_charge_in_the_clean_stack": 1.08}], "distances_across_the_defect_angstrom": {"Si105–Si103": 3.51}, "new_bonds_angstrom": {"Si103–F213": 1.81, "Si105–F213": 1.74}, "largest_move_of_a_host_atom_angstrom": {"within 5 Å": 0.19, "beyond": 0.04}, "included_correction_for_periodic_images_eV": 0.07}, {"charge": "0", "net_spin_moment_mu_B": 1, "atoms": [{"atom": "F213", "bonds_angstrom": {"Si105": 1.591}, "iao_charge": -0.54}, {"atom": "Si105", "bonds_angstrom": {"F213": 1.591, "O150": 1.608, "O209": 1.636, "Ge102": 2.408}, "bond_angles_degrees": [104.1, 105.8, 107.2, 107.8, 109.5, 122.1], "iao_charge": 1.54, "iao_charge_in_the_clean_stack": 1.49}, {"atom": "Si103", "bonds_angstrom": {"O201": 1.658, "Si96": 2.353, "Ge95": 2.462}, "bond_angles_degrees": [106.9, 109.6, 117.9], "iao_charge": 0.55, "iao_charge_in_the_clean_stack": 1.08}], "distances_across_the_defect_angstrom": {"Si105–Si103": 3.93}, "new_bonds_angstrom": {"Si105–F213": 1.59}, "largest_move_of_a_host_atom_angstrom": {"within 5 Å": 0.89, "beyond": 0.12}, "hirshfeld_spins": {"Si103": 0.53}, "hyperfine_couplings_MHz": [{"atom": "Si103", "isotope": "Si-29", "isotropic": -366.8, "principal_values": [-492.4, -306.0, -302.2]}, {"atom": "Si96", "isotope": "Si-29", "isotropic": -27.6, "principal_values": [-40.5, -22.7, -19.7]}, {"atom": "O201", "isotope": "O-17", "isotropic": -9.8, "principal_values": [-29.3, -0.4, 0.2]}, {"atom": "Ge95", "isotope": "Ge-73", "isotropic": -20.7, "principal_values": [-25.2, -19.3, -17.8]}], "localised_orbitals": [{"eV": 0.93, "spin": "down", "filling": 0.0, "share_on_the_near_atoms": 0.61, "largest_shares": {"Si103": 0.36, "Si96": 0.07, "Ge95": 0.06, "Ge84": 0.06}}], "included_correction_for_periodic_images_eV": 0.0}, {"charge": "−1", "net_spin_moment_mu_B": 0, "atoms": [{"atom": "F213", "bonds_angstrom": {"Si105": 1.602}, "iao_charge": -0.55}, {"atom": "Si105", "bonds_angstrom": {"F213": 1.602, "O150": 1.609, "O209": 1.637, "Ge102": 2.397}, "bond_angles_degrees": [101.8, 103.3, 107.2, 107.5, 110.0, 125.4], "iao_charge": 1.52, "iao_charge_in_the_clean_stack": 1.49}, {"atom": "Si103", "bonds_angstrom": {"O201": 1.717, "Si96": 2.392, "Ge95": 2.515}, "bond_angles_degrees": [97.8, 98.0, 108.6], "iao_charge": 0.28, "iao_charge_in_the_clean_stack": 1.08}], "distances_across_the_defect_angstrom": {"Si105–Si103": 3.52}, "new_bonds_angstrom": {"Si105–F213": 1.6}, "largest_move_of_a_host_atom_angstrom": {"within 5 Å": 0.86, "beyond": 0.12}, "localised_orbitals": [{"eV": 0.06, "spin": "both", "filling": 1.0, "share_on_the_near_atoms": 0.66, "largest_shares": {"Si103": 0.36, "Si96": 0.08, "Ge95": 0.07}}], "included_correction_for_periodic_images_eV": 0.02, "near_atoms_angstrom": {"Si105": [0.43, -0.16, 0.12], "O150": [-1.04, -0.19, 0.78], "O209": [1.06, 1.33, 0.4], "F213": [1.23, -1.19, 1.05], "Ge102": [0.97, -0.88, -2.1], "Si119": [-2.35, -0.81, 1.45], "Si103": [-1.47, 2.01, -1.9], "Si113": [2.65, 1.65, 0.46], "O158": [3.33, 0.27, -0.02], "H106": [2.07, -1.96, -1.87], "O186": [-1.69, 2.92, 1.57], "O193": [-3.41, 0.4, 1.59], "O201": [-2.23, 3.26, -0.99], "O174": [2.11, 0.4, 3.88], "Si123": [-2.18, 3.98, 0.43], "Ge95": [-3.2, 0.88, -3.32], "O178": [1.05, -4.5, 0.94], "Si96": [-0.5, 3.39, -3.59], "O205": [1.0, -3.84, 3.51]}}], "higher_forms_with_the_passivant": {"charge +1": {"r²SCAN": [{"eV_higher": 0.32, "net_spin_moment_mu_B": 0, "new_bonds_angstrom": {"Ge102–F213": 2.07, "Si103–Si105": 2.43, "Si105–F213": 1.67}, "broken_bonds_angstrom": {"Ge102–Si105": 3.53}}, {"eV_higher": 0.49, "net_spin_moment_mu_B": 0, "new_bonds_angstrom": {"Si103–Si105": 2.4, "Si103–F213": 1.66}, "broken_bonds_angstrom": {"Ge95–Si103": 3.67}}, {"eV_higher": 0.53, "net_spin_moment_mu_B": 0, "new_bonds_angstrom": {"Si105–F213": 1.59}}]}, "charge 0": {"r²SCAN": [{"eV_higher": 0.17, "net_spin_moment_mu_B": 1, "new_bonds_angstrom": {"Si105–F213": 1.6}}, {"eV_higher": 0.35, "net_spin_moment_mu_B": 1, "new_bonds_angstrom": {"Si105–F213": 1.59}}, {"eV_higher": 0.5, "net_spin_moment_mu_B": 1, "new_bonds_angstrom": {"Si103–Si105": 2.4, "Si105–F213": 1.61}, "broken_bonds_angstrom": {"Ge102–Si105": 3.9}}, {"eV_higher": 0.55, "net_spin_moment_mu_B": 1, "new_bonds_angstrom": {"Si103–F213": 1.61}}]}, "charge −1": {"HSE06": [{"eV_higher": 0.24, "net_spin_moment_mu_B": 0, "new_bonds_angstrom": {"Si103–Si105": 2.37, "Si119–F213": 1.64}}], "r²SCAN": [{"eV_higher": 0.16, "net_spin_moment_mu_B": 0, "new_bonds_angstrom": {"Si103–Si105": 2.37, "Si119–F213": 1.65}}, {"eV_higher": 0.32, "net_spin_moment_mu_B": 0, "new_bonds_angstrom": {"Si105–F213": 1.59}}, {"eV_higher": 0.41, "net_spin_moment_mu_B": 0, "new_bonds_angstrom": {"Si105–F213": 1.6}}]}}, "run_times": ["r²SCAN relaxation in our DFT code, 35 runs (211 to 213 atoms): 55 to 1,708 s each on 16 vCPUs (AMD EPYC, AMD EPYC 9755, AMD EPYC 9R45, Intel Xeon, Intel Xeon 6975P-C).", "search of the defect's forms with the learned potential PET-MAD, 6 runs (211 to 213 atoms): 147 to 275 s each on 16 vCPUs (AMD EPYC, Intel Xeon).", "r²SCAN single point with a search for lower states in our DFT code, 7 runs (211 to 213 atoms): 140 to 353 s each on 16 vCPUs (AMD EPYC, Intel Xeon).", "r²SCAN rough single points on the proposed forms in our DFT code, 10 runs (211 to 213 atoms): 51 to 163 s each on 16 vCPUs (AMD EPYC, AMD EPYC 9755, AMD EPYC 9R45, Intel Xeon, Intel Xeon 6975P-C).", "relaxations with a learned potential, and not DFT, 18 runs (211 to 213 atoms): 3 to 12 s each on one shared H100.", "HSE06 relaxation in our DFT code, 5 runs (211 to 213 atoms): 328 to 1,423 s each on 16 vCPUs (AMD EPYC, Intel Xeon, Intel Xeon 6975P-C).", "HSE06 single point with a search for lower states in our DFT code (212 atoms): 38 s on one H200.", "HSE06 relaxation in our DFT code, 3 runs (211 to 213 atoms): 580 to 834 s each on 32 vCPUs (AMD EPYC, Intel Xeon).", "HSE06 single point with a search for lower states in our DFT code, 3 runs (211 atoms): 679 to 1,230 s each on 32 vCPUs (AMD EPYC, Intel Xeon).", "HISS single point with a search for lower states in our DFT code, 3 runs (211 atoms): 710 to 1,388 s each on 32 vCPUs (AMD EPYC, Intel Xeon).", "HISS single point with a search for lower states in our DFT code, 4 runs (212 atoms): 53 to 64 s each on one H100.", "TASK single point with a search for lower states in our DFT code, 4 runs (211 to 212 atoms): 139 to 419 s each on 16 vCPUs (AMD EPYC, AMD EPYC 9755, Intel Xeon).", "r²SCAN relaxation in our DFT code, 23 runs (212 atoms): 12 to 20 s each on one H100.", "r²SCAN single point with a search for lower states in our DFT code, 3 runs (212 atoms): 12 to 14 s each on one H100.", "HSE06 relaxation in our DFT code, 4 runs (212 atoms): 17 to 23 s each on one H100.", "HSE06 single point with a search for lower states in our DFT code, 6 runs (212 to 213 atoms): 38 to 43 s each on one H100.", "TASK single point with a search for lower states in our DFT code, 3 runs (212 atoms): 13 to 15 s each on one H100."]}